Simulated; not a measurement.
{"formula": "MnNiSb", "space_group": "F-43m", "property": "sound speeds, the Debye temperature, and rough estimates of the thermal conductivity", "method": {"name": "Christoffel's equation for sound, starting from the crystal as relaxed in LDA", "program": "dft", "run_in": "LDA", "by_quantity": ["Debye temperature, longitudinal speed of sound, transverse speed of sound: LDA, from the elastic constants"], "in_general": "The elastic constants, from strained cells in the ground state's own method, give the speeds and the Debye temperature. Cahill's model gives the conductivity of a glass, and Slack's formula a rough one for the crystal, with no scattering calculated and the anharmonicity guessed from Poisson's ratio. In our test on 51 measured crystals, with r²SCAN's elastic constants, Slack's was typically off by a factor of 2.6, either way. The ground state's own program gives the stresses. Our own scripts fit the elastic constants to them, and apply the published formulas."}, "values": {"longitudinal_sound_speed_of_a_polycrystal_in_km/s": 5.17, "shear_sound_speed_of_a_polycrystal_in_km/s": 2.65, "Debye_mean_of_the_sound_speeds_in_km/s": 2.97, "highest_sound_speed_in_any_direction_in_km/s": 5.25, "lowest_sound_speed_in_any_direction_in_km/s": 2.48, "acoustic_impedance_of_a_polycrystal_in_MRayl": 42.5, "Debye_temperature_from_the_elastic_constants_in_K": 351, "least_lattice_thermal_conductivity_at_300_K_by_Cahill's_model_in_W/(m_K)": 0.83, "lattice_thermal_conductivity_at_300_K_by_Slack's_formula_in_W/(m_K)": null}, "structure": {"cell": {"a": 5.752}, "sites": [["Mn", "4a", 0, 0, 0], ["Ni", "4c", 0.25, 0.25, 0.25], ["Sb", "4b", 0.5, 0.5, 0.5]], "relaxed_in": "LDA", "starting_structure": "a measured one from the Crystallography Open Database"}, "notes_on_the_results": {"notes": ["Sound, from the elastic constants by the DFT code's LDA: in a polycrystal 5.17 km/s lengthwise and 2.65 in shear, from a bulk modulus of 143 GPa, a shear modulus of 57.7 GPa and a density of 8.22 g/cm³. Its acoustic impedance is 42.5 MRayl.", "The three waves' speeds in km/s are 5.05, 2.77 and 2.77 along a. Over all directions they range from 2.48 to 5.25.", "Debye temperature: 351 K, from a mean speed of 2.97 km/s, which is over the single crystal's directions and weights the slowest waves most.", "Cahill's model gives 0.83 W/(m K) at 300 K for the conductivity that its lattice would have as a glass, which is roughly the least that it could have.", "In LDA it is a metal, whose electrons carry and scatter heat, so Slack's estimate is left out."]}, "run_times": {"this_calculation": ["LDA relaxation in a fixed cell for the elastic constants, 2 runs (3 atoms, 18×18×18 k-mesh, spin-polarised): 99 s (3 steps) and 2.0 min (4 steps) on 16 vCPUs (AMD EPYC).", "LDA relaxation in a fixed cell for the elastic constants (3 atoms, 18×18×18 k-mesh, spin-polarised, 1 step): 19 s on 4 vCPUs (AMD EPYC).", "Together these used 60 vCPU-minutes."]}}